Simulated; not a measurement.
{"formula": "Sr2Cu4AgAs3", "space_group": "P-4m2", "property": "relaxed structure and formation energy", "method": {"name": "r²SCAN", "program": "dft", "known_error": "On compounds other than oxides and halides in our tests, it missed measured formation enthalpies by 0.06 eV per atom and volumes by 1.6% on average. Its competing phases and elements may have used any of our builds. Put on one zero, their energies agreed within 0.13 meV per atom in nine of ten, but about one magnetic run in fifty ended in another state."}, "notes": ["A learned potential took the relaxation's first steps, and DFT finished it. No distortion of lower symmetry was looked for, except any that an order of spins or orbitals brings, so the crystal may be unstable against one.", "The hull is built from a list of measured and predicted phases of these elements, in the same method. Most of those were relaxed by a learned potential and then loosely by DFT, which in a few left the potential's cell as it was.", "In our tests the cohesive energies of 22 transition metals missed by 0.4 eV per atom on average, and a compound carries its elements' errors in proportion.", "The states at the Fermi level are averaged over about 0.1 eV.", "A label such as Cu1 counts that element's sites, in the structure's order.", "The formation energy is relative to fcc Sr (ferromagnetic in r²SCAN, unlike the real metal; the moments lower that metal by about 8 meV per Sr atom), fcc Cu, fcc Ag and black As (not its usual form).", "Our list of phases has no other structure of this formula, so none was compared."], "values": {"formation_energy_eV_per_atom": -0.532, "energy_above_hull_meV_per_atom": 56, "cohesive_energy_eV_per_atom": 3.6, "band_gap_eV": 0.0, "states_at_fermi_level_per_eV_per_atom": 0.25, "unenhanced_sommerfeld_coefficient_mJ_per_K2_per_mol_of_atoms": 0.6, "density_g_per_cm3": 6.75, "volume_Å3_per_atom": 18.74, "magnetic_order": "none", "dimensions_of_bonding": 3, "is_polar": false, "nearest_neighbours_Å": {"Cu–As": 2.4, "Cu–Ag": 2.54, "Sr–As": 3.24}, "neighbours": {"Sr": "6 As (4 at 3.24 and 2 at 3.40 Å), 8 Cu (4 at 3.26 and 4 at 3.30 Å) and 2 Ag at 3.40 Å [1 more As at 3.79 Å]", "Cu1 and Cu2": "4 As at 2.53 Å, 4 Cu at 3.04 Å and 4 Sr at 3.26 Å [CuAs₄ tetrahedron, angles 106 to 116°]", "Cu3": "3 As (1 at 2.40 and 2 at 2.54 Å) and 2 Ag at 2.54 Å [CuAs₃, flat, with angles of 116 and 122°]", "Ag": "4 Cu at 2.54 Å and 4 As at 3.04 Å", "As1": "4 Cu at 2.54 Å, 4 Ag at 3.04 Å and 4 Sr at 3.40 Å [distorted AsCu₄Ag₄Sr₄ cuboctahedron]", "As2": "5 Cu (1 at 2.40 and 4 at 2.53 Å) and 4 Sr at 3.24 Å"}, "lowest_mixture_of_other_formulas": [{"formula": "SrCu2As2", "space_group": "P4/nmm", "share_of_atoms": 0.5, "formation_energy_eV_per_atom": -0.609, "structure_is_by_analogy": true}, {"formula": "SrCuAs", "space_group": "P6_3/mmc", "share_of_atoms": 0.3, "formation_energy_eV_per_atom": -0.944, "structure_is_from": "the Materials Project"}, {"formula": "Ag", "share_of_atoms": 0.1}, {"formula": "Cu", "share_of_atoms": 0.1}], "energy_above_that_mixture_meV_per_atom": 56}, "structure": {"cell": {"a": 4.293, "c": 10.169}, "sites": [["Sr", "2g", 0, 0.5, 0.2412], ["Cu", "1a", 0, 0, 0], ["Cu", "1b", 0.5, 0.5, 0], ["Cu", "2g", 0, 0.5, 0.6327], ["Ag", "1c", 0.5, 0.5, 0.5], ["As", "1d", 0, 0, 0.5], ["As", "2g", 0, 0.5, 0.8687]], "relaxed_in": "r²SCAN", "before_relaxation": {"source": "a calculated one from the Alexandria database", "space_group": "P-4m2", "cell": {"a": 4.31, "c": 10.362}, "sites": [["Sr", "2g", 0, 0.5, 0.2423], ["Cu", "1a", 0, 0, 0], ["Cu", "1b", 0.5, 0.5, 0], ["Cu", "2g", 0, 0.5, 0.6363], ["Ag", "1c", 0.5, 0.5, 0.5], ["As", "1d", 0, 0, 0.5], ["As", "2g", 0, 0.5, 0.8693]]}}, "notes_on_the_results": {"notes": ["Through its 6 As, Sr shares faces with 2 Sr, edges with 2 Sr, 9 Cu and 2 Ag, and corners with 8 Sr (Sr–As–Sr 127 to 140°), 10 Cu and 4 Ag. Through their 4 As, Cu1 and Cu2 each share edges with 4 Sr and 4 Cu, and corners with 8 Sr and 8 Cu (Cu–As–Cu 116 to 122°). Through its 3 As, Cu3 shares edges with 5 Sr and 2 Ag, and corners with 2 Sr, 10 Cu (Cu–As–Cu 106 to 122°) and 4 Ag. Through its 4 As, Ag shares edges with 4 Sr, 4 Cu and 4 Ag, and corners with 8 Sr, 8 Cu and 4 Ag (Ag–As–Ag 180°).", "No lower state came from starting with parallel spins."]}, "run_times": {"relaxation_and_ground_state": ["The learned potential PET-MAD, first guess at the structure, which DFT may not use (10 atoms): 17 s on 4 vCPUs (AMD EPYC).", "r²SCAN single point, 5 runs (10 atoms): from 11 s (192 k-points, light settings) to 32 s (486 k-points) on 4 vCPUs (AMD EPYC), summing to 1.7 min.", "r²SCAN relaxation (10 atoms, 196 k-points, 5 steps): 28 s on 4 vCPUs (AMD EPYC).", "r²SCAN single point with band energies (10 atoms, 256 k-points, bands at 126 k-points): 17 s on 16 vCPUs (AMD EPYC).", "Together these used 14 vCPU-minutes."]}}